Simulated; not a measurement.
{"formula": "Hf2Ni3CuIn2", "space_group": "P3m1", "property": "electric field gradients and quadrupole couplings", "method": {"name": "r²SCAN", "program": "our DFT code", "known_error": "In our tests on 74 crystals, 83 quadrupole couplings of various elements lay typically 10% from the measured ones, and within 25% four times in five, though small ones can be far off."}, "notes": ["The gradients are for atoms at rest. Vzz is the tensor's principal value of largest size. A coupling is the size of eQVzz/h, for the isotope's tabulated quadrupole moment Q (Stone, IAEA, INDC(NDS)-0833, 2021). A site's number counts its element's sites in the structure's order.", "Spin–orbit coupling is left out, which can move the gradients at and beside Hf and In. In our tests it moved some heavy elements' by next to nothing, and Bi's in Bi₂Se₃ by over half."], "caution": "Some of these results are doubtful; see the notes after them.", "structure": {"cell": {"a": 4.291, "c": 7.953}, "sites": [["Hf", "1a", 0, 0, 0], ["Hf", "1b", "1/3", "2/3", 0.4872], ["Ni", "1a", 0, 0, 0.3341], ["Ni", "1a", 0, 0, 0.6547], ["Ni", "1b", "1/3", "2/3", 0.1477], ["Cu", "1b", "1/3", "2/3", 0.8356], ["In", "1c", "2/3", "1/3", 0.2434], ["In", "1c", "2/3", "1/3", 0.7317]], "relaxed_in": "r²SCAN", "starting_structure": "a calculated one from the Open Quantum Materials Database"}, "values": {"sites": {"Hf1": {"Vzz_1e21_V_per_m2": -17.1, "asymmetry": 0.0, "isotope": "177Hf", "quadrupole_coupling_size_MHz": 1390, "highest_NQR_line_MHz": 298}, "Hf2": {"Vzz_1e21_V_per_m2": -12.4, "asymmetry": 0.0, "isotope": "177Hf", "quadrupole_coupling_size_MHz": 1010, "highest_NQR_line_MHz": 217}, "Ni1": {"Vzz_1e21_V_per_m2": -2.66, "asymmetry": 0.0, "isotope": "61Ni", "quadrupole_coupling_size_MHz": 10.4, "highest_NQR_line_MHz": 5.21}, "Ni2": {"Vzz_1e21_V_per_m2": -1.62, "asymmetry": 0.0, "isotope": "61Ni", "quadrupole_coupling_size_MHz": 6.34, "highest_NQR_line_MHz": 3.17}, "Ni3": {"Vzz_1e21_V_per_m2": -2.82, "asymmetry": 0.0, "isotope": "61Ni", "quadrupole_coupling_size_MHz": 11.0, "highest_NQR_line_MHz": 5.52}, "Cu": {"Vzz_1e21_V_per_m2": -3.38, "asymmetry": 0.0, "Vzz_axis": "along c (along its bonds to Hf and Ni)", "isotope": "63Cu", "quadrupole_coupling_size_MHz": 18.0, "highest_NQR_line_MHz": 8.99}, "In1": {"Vzz_1e21_V_per_m2": 21.1, "asymmetry": 0.0, "isotope": "115In", "quadrupole_coupling_size_MHz": 394, "highest_NQR_line_MHz": 65.6}, "In2": {"Vzz_1e21_V_per_m2": 21.9, "asymmetry": 0.0, "isotope": "115In", "quadrupole_coupling_size_MHz": 409, "highest_NQR_line_MHz": 68.1}}}, "ground_state": {"method": "r²SCAN", "program": "our DFT code", "energy_above_hull_meV_per_atom": 33, "magnetic_order": "none"}, "notes_on_the_results": {"notes": ["By Löwdin's projections, Cu's d orbitals hold 9.67 electrons, and dxy + dx²−y² − (dxz + dyz)/2 − dz² is 0.00, with z along the axis of Vzz. These counts move charge from anions to cations, so they compare only between sites with like neighbours, and to about 0.03 electron. A positive imbalance makes Vzz more positive, but uneven p orbitals, which aren't counted, often outweigh it.", "The gradient at Ni1, Ni2 and Ni3 is less sure than the known error says. In our repeats of gradients over 0.3 × 10²¹ V/m² that passed our other checks, our DFT code's and VASP's sizes differed by over a quarter at 17 of 48 sites of Ni and 12 of 44 of Ir, against 4% of all others.", "At Hf1, Hf2, Ni1, Ni2, Ni3, In1 and In2, a coarser mesh of k-points may change the gradient by up to a quarter, or by 0.04 × 10²¹ V/m² where it is small."]}, "run_times": {"this_property": ["Our DFT code, r²SCAN single point with electric field gradients, 2 runs (8 atoms): 34 s (1,800 k-points) and 46 s (3,600 k-points) on 16 vCPUs (AMD EPYC).", "Our DFT code, r²SCAN single point (8 atoms, 972 k-points): 88 s on 4 vCPUs (AMD EPYC).", "Together these used 27 vCPU-minutes."]}}